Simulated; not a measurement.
{"formula": "Ac3MnGa2O9", "space_group": "C2/m", "property": "band gap", "method": {"name": "HSE06, without phonons or spin–orbit coupling, but for the values that name the coupling", "program": "dft", "known_error": "In our tests on 44 magnetic insulators of 3d metals, HSE06 missed the measured gap, mostly an edge of absorption, by 0.7 eV on average, and was usually too wide."}, "notes": ["The least direct gap is taken within one spin.", "HSE06's band edges were sought on its k-mesh, at points where the ground state's bands lie at or near their edges, and where its own levels pointed to a narrower gap. So a place that symmetry doesn't fix is usually taken from those bands, and is only rough.", "That is with the moments along c, and is only an estimate, since a magnet's band edges may be other states in the two methods.", "Coordinates of k are in the reciprocal axes of the conventional cell.", "The remaining notes are on the crystal's structure and ground state.", "r²SCAN+U can choose the wrong magnetic order, or give one to a crystal that really has none.", "With a U, an order of the d orbitals can distort a crystal far more than it really does."], "caution": "The crystal's structure or ground state is in some doubt; see the notes after the results.", "values": {"band_gap_eV": 2.11, "gap_type": "indirect", "valence_top_at": "zone-boundary point k = (0, 0, 0.5)", "conduction_bottom_at": "near k = (0, 0.52, 0.5)", "least_direct_gap_eV": 2.6, "least_direct_gap_at": "near k = (0, 0.42, 0.49)", "band_gap_with_spin_orbit_eV": 2.11, "sizes_of_the_largest_moments_within_atomic_spheres_μB": {"Mn": 3.3}}, "structure": {"cell": {"a": 9.794, "b": 5.549, "c": 6.854, "beta": 91.24}, "sites": [["Mn", "2a", 0, 0, 0], ["Ga", "4i", 0.3362, 0, 0.6653], ["Ac", "2c", 0, 0, 0.5], ["Ac", "4i", 0.3322, 0, 0.1673], ["O", "2d", 0, 0.5, 0.5], ["O", "4f", 0.25, 0.25, 0.5], ["O", "4i", 0.1852, 0, 0.8394], ["O", "8j", 0.072, 0.2463, 0.1724]], "relaxed_in": "r²SCAN+U (U = 1.7 eV on Mn)", "starting_structure": "a calculated one from the Alexandria database"}, "ground_state": {"method": "r²SCAN+U", "program": "dft", "energy_above_hull_meV_per_atom": 19, "band_gap_eV": 0.67, "band_gap_with_spin_orbit_eV": 0.67, "magnetic_order": "ferromagnetic", "kind_of_order_is_decided_in_this_method": false}, "notes_on_the_results": {"notes": ["Both edges belong to the majority spin.", "Spin–orbit coupling doesn't change the gap in r²SCAN+U on this structure, and so is taken not to change HSE06's.", "The remaining notes are on the crystal's structure and ground state.", "The crystal's relaxation began in space group P-3m1 with 15 atoms in the primitive cell, and didn't keep that symmetry.", "The magnetic order is undecided, since the lowest states are too close to rank with confidence.", "The gap depends on the order: in r²SCAN+U and on the same k-points, another state, with opposed spins and no net moment, has a gap that is 0.30 eV wider."]}, "run_times": {"this_property": ["HSE06 single point with band energies (15 atoms, 36 k-points, bands at 4 k-points, spin-polarised): 47 s on 32 vCPUs (Intel Xeon)."]}}